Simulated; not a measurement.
{"formula": "La4Si2O7S3", "space_group": "I4_1/amd", "property": "point defect", "of": {"defect": "Si vacancy"}, "method": {"name": "r²SCAN supercell at one k-point, searched from several starting structures in PBEsol, corrected for its size, and set against HSE06's band edges", "program": "VASP 6.6.1, with our DFT code for the band edges and the permittivity, and pydefect 0.10.1 for the correction"}, "notes": ["Charges from +2 to −4 were calculated, in a supercell of 64 atoms whose images lie 11.2 Å apart. There, at one mean-value k-point, away from Γ, VASP relaxed 40 defect structures with PBEsol, and then, with r²SCAN, the best at each charge that the defect held. A relaxation stops, often at its first step in the second functional, once it is predicted to gain under 4 meV more in the first or 8 meV in the second, and that gain is counted. One that runs out of steps may have up to 50 meV left. The size correction (after Kumagai and Oba) uses a static permittivity of 17.3 to 18.4 by axis.", "Only the nearest neighbours are listed, so longer bonds may be left out.", "The remaining notes are on the crystal's structure and ground state.", "The gap in r²SCAN is typically 20 to 30% too narrow, by our tests."], "caution": "Some of these results are doubtful; see the notes after them.", "values": {"stable_charges": null, "transition_levels": null, "formation_energy_with_fermi_level_at_valence_band_top_eV": null, "formation_energy_with_fermi_level_in_mid_gap_eV": null}, "structure": {"origin_choice": 2, "cell": {"a": 12.159, "c": 14.443}, "sites": [["La", "16g", 0.1709, 0.4209, 0.875], ["La", "16h", 0, 0.0124, 0.3424], ["Si", "16h", 0, 0.1266, 0.0977], ["O", "8e", 0, 0.25, 0.1435], ["O", "16h", 0, 0.0264, 0.1742], ["O", "32i", 0.1164, 0.11, 0.044], ["S", "4a", 0, 0.75, 0.125], ["S", "4b", 0, 0.25, 0.375], ["S", "16f", 0.3506, 0, 0]], "relaxed_in": "r²SCAN", "starting_structure": "a measured one from the Crystallography Open Database"}, "ground_state": {"method": "r²SCAN", "program": "our DFT code", "energy_above_hull_meV_per_atom": 0, "magnetic_order": "none"}, "notes_on_the_results": {"notes": ["The band edges are HSE06's, by our DFT code, 3.7 eV apart. Aligned by the mean electrostatic potential, HSE06's valence-band top lies 0.42 eV below r²SCAN's, and its conduction-band bottom 0.32 eV above r²SCAN's, whose gap is 3.01 eV with the supercell's settings. Unless it is said below, a deep level stays put while those edges move, so its depth changes by that edge's shift.", "The defect's levels aren't settled, since at a charge of 0 the whole cell rearranged. Started from the same rearrangement, the perfect supercell gains nothing that matters in PBEsol, so the rearrangement is the defect's own, and reaches too far for this cell.", "The study goes on without counting those runs of the defect, so none of the numbers below is settled. As the Fermi level rises through the gap, the defect's charge goes from +2 to −2, then −4. (+2/−2) isn't settled: at a charge of 0, a state that holds its hole may be missing. The charge of +2 may not be stable at all, since the state at a charge of −1 may lie lower. (−2/−4) lies 1.51 eV above the valence-band top and 2.23 eV below the conduction-band bottom. It takes more than one electron at once (negative U), and there the charge −3 lies 0.13 eV higher with its hole self-trapped (and its self-interaction taken out).", "At a charge of −4, its 4 nearest O (at first 1.63 Å away) move by 0.1 to 0.4 Å outwards. At a charge of −2, one O atom nearby moves 1.0 Å away from the site, and then has 3 La at 2.23 to 2.32 Å, while one other O atom moves 0.9 Å away from the site, and two S have formed a bond of 2.13 Å. At a charge of +2, one O atom nearby moves 2.9 Å, into the empty site, and then has 1 S at 1.68 Å, while 2 other O atoms move 1.6 to 1.8 Å away from the site, and 6 atoms have between them formed 3 O–S bonds of 1.69 Å.", "Formation energy, not settled: 1.80 eV with the Fermi level in mid-gap (5.00 eV at the valence-band top and −5.68 eV at the conduction-band bottom), under the conditions of growth that favour the defect most, with a chemical potential, counted from the element at 0 K, of −4.92 eV for Si, in equilibrium with solid LaOS from the Materials Project, solid La₂O₂(SO₄) from the Materials Project and solid La₂O₂S from the Materials Project. Under the conditions that favour it least, it costs 4.92 eV more. Where the energy is below zero, the defect would form until it had moved the Fermi level.", "At a charge of −3 the defect can capture an electron from the conduction-band bottom, which frees 2.37 eV. Its luminescence isn't settled, since its levels aren't, so these numbers are only for information. The atoms then move, by 4.9 amu^½ Å in mass-weighted distance, and give 0.78 eV to phonons, so the emission peaks at 1.59 eV. Of that relaxation, 0.37 eV is the correction for the cell's size, mostly for the ions' polarisation beyond it. The motion and its forces are only those within the cell. By the forces that set off that motion, the phonons' mean energy is 48 meV, and so the Huang–Rhys factor is 16. That makes the band 0.45 eV wide at half its height in the cold, and 0.53 eV at 300 K. The two states' parabolas cross 0.81 eV up, which is the classical barrier to capture without light. Any error in HSE06's gap passes into these energies. This capture is at the level (−3/−4), 1.38 eV above the valence-band top and 2.37 eV below the conduction-band bottom. That isn't among the levels above, since the state at a charge of −3 misses being stable by 0.13 eV where it comes nearest. In that state the hole traps itself. 76% of its orbital is on one S. The S's 4 bonds to La, of 2.96 to 3.00 Å, lengthen by between 0.05 and 0.11 Å. Farther out, one La at 4.08 Å moves most, by 0.30 Å.", "At a charge of +2 and 0 at least one starting structure didn't settle, or rearranged the whole cell, and is left out. At a charge of −2 or above, the vacancy's holes can bond the anions around it in many ways. So further starting structures brought those anions together, or moved one towards the empty site. The most promising new structures, if any, were also relaxed in r²SCAN, and count where it finds them clearly lower. A still lower one isn't ruled out. Much of the conduction-band bottom lies on La, whose 4f levels r²SCAN misplaces, so the defect's levels are less sure than usual.", "These further numbers aren't settled. Another state at a charge of 0 isn't counted, since the whole cell rearranged. If it is counted, then by r²SCAN's own states, at +2, +1, 0, −1, −2, −3 and −4, without the trapped one, (−1/−2) lies 1.87 eV inside the valence band, (0/−2) lies 0.89 eV above the valence-band top and the metastable (0/−1) lies 0.09 eV below the conduction-band bottom."], "on_the_method": {"known_error": "This sort of defect wasn't checked systematically, but donors' levels deeper than 0.1 eV were 0.4 eV from measured ones on average, and anion vacancies' 0.6 eV; formation energies were 0.5 eV off for Schottky and Frenkel pairs, nearly all in halides, and a like calculation of neutral oxygen vacancies was 0.8 eV off."}}, "run_times": {"this_property": ["Our DFT code, r²SCAN single point (64 atoms, 2×2×2 k-mesh): 18 s on 4 vCPUs (AMD EPYC 9R45).", "Our DFT code, HSE06 single point with band energies (64 atoms, 2×2×2 k-mesh, bands at 1 k-point): 7.5 min on 32 vCPUs (Intel Xeon).", "Our DFT code, r²SCAN single point with band energies (64 atoms, 16 k-points, bands at 4 k-points): 15 s on 16 vCPUs (Intel Xeon).", "Our DFT code, r²SCAN DFPT Γ-point phonons, permittivity and Born charges with their ground state (64 atoms, 16 k-points, further k-points of its own for the field's response): 5.3 min on 16 vCPUs (AMD EPYC).", "pydefect, finite-size charge corrections, 39 runs: 2 to 4 s each on 4 vCPUs, summing to 90 s.", "Its runs, timed or not, include those on the perfect crystal, and any on an element, but not those behind its hull of competing phases."]}}